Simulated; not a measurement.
{"formula": "NaGdTi2O6", "space_group": "Pmn2_1", "property": "effective masses", "method": {"name": "r²SCAN without spin–orbit coupling or phonons, as the bare bands' conductivity masses, averaged over each edge's carriers at 300 K", "program": "The DFT code and BoltzTraP2 26.3.1", "known_error": "We have no test on magnets or on bands as narrow as its holes', whose masses depend strongly on the functional, and whose real carriers often hop as small polarons."}, "notes": ["A carrier's mass is the harmonic mean over directions.", "The distance to the next band is the least at one k-point, among the states within 0.1 eV of the edge.", "A density-of-states mass is that of one band with both spins which would hold as many carriers.", "Spin–orbit coupling on its heavy atoms can change the masses markedly.", "The moments are held in their order, which a real crystal may have lost at 300 K. Another order, even of nearly the same energy, can halve or double a heavy mass.", "Coordinates of k are in the reciprocal axes of the conventional cell.", "The remaining notes are on the crystal's structure and ground state.", "The gap in r²SCAN is typically 20 to 30% too narrow, by our tests.", "r²SCAN can choose the wrong magnetic order, or give one to a crystal that really has none."], "caution": "The crystal's structure or ground state is in some doubt; see the notes after the results.", "structure": {"cell": {"a": 7.603, "b": 5.49, "c": 5.33}, "sites": [["Na", "2a", 0, 0.2197, 0], ["Gd", "2a", 0, 0.6868, 0.4839], ["Ti", "4b", 0.2474, 0.2361, 0.4848], ["O", "2a", 0, 0.2696, 0.5727], ["O", "2a", 0, 0.7718, 0.9108], ["O", "4b", 0.2035, 0.9493, 0.3027], ["O", "4b", 0.2126, 0.4613, 0.2186]], "relaxed_in": "r²SCAN", "starting_structure": "a calculated one from the Materials Project"}, "values": {"electron_mass_mₑ": 1.2, "electron_masses_by_direction_mₑ": {"along a": 0.7, "along c": 1.8, "along b": 1.8}, "electron_density_of_states_mass_mₑ": 1.4, "effective_density_of_conduction_states_at_300_K_per_cm3": 4.3e+19, "conduction_bottom_at": "Γ", "distance_to_the_next_conduction_band_of_its_spin_eV": 0.03, "distance_to_the_conduction_bottom_of_the_other_spin_eV": 0.02, "hole_mass_mₑ": 5.2, "hole_masses_by_direction_mₑ": {"along a": 4.9, "along c": 5.0, "along b": 5.7}, "hole_density_of_states_mass_mₑ": 8.9, "effective_density_of_valence_states_at_300_K_per_cm3": 6.7e+20, "valence_top_at": "near k = (0.29, 0, 0)", "distance_to_the_next_valence_band_of_its_spin_eV": 0.0, "distance_to_the_valence_top_of_the_other_spin_eV": 0.02}, "ground_state": {"method": "r²SCAN", "program": "dft", "energy_above_hull_meV_per_atom": 26, "magnetic_order": "ferromagnetic", "kind_of_order_is_decided_in_this_method": false}, "notes_on_the_results": {"notes": ["The remaining notes are on the crystal's structure and ground state.", "The crystal lies 26 meV per atom above another structure of this formula, one from our own calculations in space group Pmc2_1.", "The magnetic order is undecided, since the lowest states are too close to rank with confidence."]}, "run_times": {"this_property": ["r²SCAN single point with band energies, 7 runs (20 atoms, 200 k-points, spin-polarised): from 27 s (bands at 31 k-points) to 1.9 min (bands at 320 k-points) on 16 vCPUs (Intel Xeon), summing to 7.9 min.", "BoltzTraP2, band interpolation and Boltzmann transport (20 atoms, 20 bands, 580 irreducible k-points): 26 s on 4 vCPUs (Intel Xeon).", "Together these used 2.1 vCPU-hours."]}}